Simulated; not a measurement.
{"formula": "Co3Sn2S2", "space_group": "R-3m", "property": "relaxed structure and ground state", "method": {"name": "optB86b-vdW", "program": "VASP 6.6.1", "in_general": "The crystal is relaxed with density functional theory in VASP, a plane-wave PAW code, using optB86b-vdW, a nonlocal van der Waals functional, with spin. DFT starts from a learned potential's guess (PET-MAD or PET-OMat) where that lies near the starting structure, and from the starting structure too where the guess goes far. A few collinear magnetic orders are tried wherever a moment survives, and the relaxation keeps the starting symmetry unless such an order lowers it. All this is at 0 K, for perfectly ordered crystals, without zero-point energy, spin–orbit coupling or a Hubbard U. VASP gives the energies, forces and stresses, and our own optimiser moves the atoms and the cell, with the stress corrected for the finite cutoff.", "caveats": ["This functional's exchange is a GGA's, which makes a magnetic insulator's gap far too narrow, or closes it. In our test rev-vdW-DF2 gave NiCl₂ 1.0 eV, where HSE06 gave 4.2.", "The ground state's runs didn't search the filling of the open d or f shell, so a state of lower energy, perhaps with a gap, may have been missed."]}, "notes": ["This functional's exchange is a GGA's, which makes a magnetic insulator's gap far too narrow, or closes it. In our test rev-vdW-DF2 gave NiCl₂ 1.0 eV, where HSE06 gave 4.2."], "caution": "Some of these results are doubtful; see the notes after them.", "values": {"volume_Å3_per_atom": 15.4, "density_g_per_cm3": 7.37, "formation_energy_eV_per_atom": -0.402, "band_gap_eV": 0.0, "magnetic_order": "ferromagnetic", "net_spin_moment_μB_per_formula_unit": 1.0, "largest_atomic_spin_moment_μB": 0.35}, "structure": {"cell": {"a": 5.345, "c": 13.068}, "sites": [["Co", "9d", 0.5, 0, 0.5], ["Sn", "3a", 0, 0, 0], ["Sn", "3b", 0, 0, 0.5], ["S", "6c", 0, 0, 0.2817]], "relaxed_in": "optB86b-vdW", "starting_structure": "a measured one from the Crystallography Open Database", "before_relaxation": {"space_group": "R-3m", "cell": {"a": 5.357, "c": 13.127}, "sites": [["Co", "9d", 0.5, 0, 0.5], ["Sn", "3a", 0, 0, 0], ["Sn", "3b", 0, 0, 0.5], ["S", "6c", 0, 0, 0.283]]}}, "measured": ["Measured at an unlisted temperature: a = 5.357 Å and c = 13.127 Å (Solid State Sciences 11, 513, 2009; COD 1528948). The relaxed volume is 0.9% smaller. In the measured cell, the relaxed fractional coordinates put every atom within 0.02 Å of its measured place."], "notes_on_the_results": {"notes": ["Relaxed Co₃Sn₂S₂: space group R-3m, 7 atoms in the primitive cell, 15.40 Å³ per atom, 7.37 g/cm³", "Neighbours: Co has 2 S at 2.15 Å (180° apart), 4 Sn at 2.67 Å and 4 Co at 2.67 Å. Sn1 has 6 Co at 2.67 Å and 6 S at 3.16 Å [2 more S at 3.68 Å]. Sn2 has 6 Co at 2.67 Å and 2 S at 2.85 Å. S has 3 Co at 2.15 Å and 4 Sn (1 at 2.85 and 3 at 3.16 Å). The shortest Sn–Sn distance is 3.78 Å.", "Formation energy: −0.402 eV per atom, from ferromagnetic hcp Co (space group P6_3/mmc), white Sn (space group I4_1/amd; optB86b-vdW puts this form 23 meV per atom lower than grey Sn) and orthorhombic S₈ (space group Fddd).", "Magnetism: ferromagnetic, with a net moment of 1.00 μB per formula unit (μ₀M = 0.108 T). The moments within atomic spheres, whose radii are about 0.4 of each atom's shortest bond and so grow with it, are Co 0.35 μB. DFT often gives a metal weak moments that the real one lacks, so these may not be real.", "This is the lowest state found from eight collinear starts. On the structure relaxed from parallel spins, rougher runs with fewer k-points give the states these energies in meV per Co, by the share of Co–Co pairs that are opposed: parallel, 0; half at 4.63 Å (0.2 μB on Co), +11.1; half at 4.63 Å (0.2 μB on only 2/3 of the Co), +13.3; no moments, +14.8. With the full k-points, and relaxed only where that promised a gain, the best other state lies 10.9 meV per Co higher.", "Band gap (optB86b-vdW): none, so it is a metal. The density of states at the Fermi level, averaged over about 0.1 eV, is 0.33 per eV per atom. Its spin polarisation is 77%, in favour of the majority spin. It is a half-metal: the minority spin has a gap of 0.34 eV, with the Fermi level 0.28 eV above the gap's lower edge. But the average reaches an edge of that gap, so the polarisation isn't a half-metal's 100% in the other spin, and the crystal may only be near one."]}, "run_times": {"this_calculation": ["VASP, optB86b-vdW single point, 12 runs: from 46 s (7 atoms, 6×6×6 k-mesh, light settings) to 6.6 min (14 atoms, 256 k-points, spin-polarised) on 16 vCPUs, summing to 37 min.", "The learned potential PET-OMat, finite-difference Hessian to precondition DFT's relaxation, 3 runs (7 atoms): 11 to 13 s each on 4 vCPUs (AMD EPYC), summing to 35 s.", "VASP, optB86b-vdW relaxation, 3 runs (7 atoms, spin-polarised, 3 steps): from 5.3 min (432 k-points) to 7.9 min (8×8×8 k-mesh) on 16 vCPUs, summing to 19 min.", "VASP, optB86b-vdW single point with band energies (7 atoms, 8×8×8 k-mesh, bands at 134 k-points, spin-polarised): 6.8 min on 16 vCPUs (AMD EPYC).", "Together these used 17 vCPU-hours."]}}